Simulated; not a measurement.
{"formula": "VPd3Au2", "space_group": "Cmmm", "property": "Mössbauer parameters", "of": {"nucleus": "197Au"}, "method": {"name": "r²SCAN", "program": "dft", "known_error": "Those of linear gold(I) were 11 to 38% too small, and those of square-planar gold(III) up to 1.9 mm/s off, most of all where the measured one is near zero. These runs use the DFT code's usual PAW data, as the ground state did."}, "notes": ["The hyperfine field rests on the calculated magnetic order, leaves out its orbital and dipolar parts, which can be as large, and isn't given as a value. It has hardly been tested at this nucleus, and may be several times off.", "Spin–orbit coupling is left out, which can move the gradients at and beside Au. In our tests it moved some heavy elements' by next to nothing, and Bi's in Bi₂Se₃ by over half.", "The gradients are those of the magnetic state, whose order, uneven filling of the orbitals or slight distortion can give a site a gradient or an asymmetry that the structure's symmetry forbids.", "The line was fitted to shifts from −1.47 to +2.45 mm/s, so one outside that range may be further off.", "The remaining notes are on the crystal's structure and ground state.", "A non-collinear magnetic order, of which none was calculated, may be lower.", "r²SCAN can give a metal moments that are too large, or that the real one lacks, and can choose the wrong order."], "structure": {"cell": {"a": 3.994, "b": 12.037, "c": 7.788}, "sites": [["V", "4i", 0, 0.1661, 0], ["Pd", "4k", 0, 0, 0.2424], ["Pd", "8n", 0, 0.3301, 0.2309], ["Au", "2b", 0.5, 0, 0], ["Au", "2c", 0.5, 0, 0.5], ["Au", "4j", 0, 0.1682, 0.5]], "relaxed_in": "r²SCAN", "starting_structure": "a calculated one from the Alexandria database"}, "values": {"sites": {"Au1": {"isomer_shift_mm_per_s": null, "quadrupole_splitting_mm_per_s": -1.11, "Vzz_1e21_V_per_m2": -10.3, "asymmetry": 0.39, "Vzz_axis": "along c", "contact_hyperfine_field_T": null}, "Au2": {"isomer_shift_mm_per_s": null, "quadrupole_splitting_mm_per_s": -0.57, "Vzz_1e21_V_per_m2": -5.06, "asymmetry": 0.65, "Vzz_axis": "along a", "contact_hyperfine_field_T": null}, "Au3": {"isomer_shift_mm_per_s": null, "quadrupole_splitting_mm_per_s": -0.38, "Vzz_1e21_V_per_m2": -3.57, "asymmetry": 0.28, "Vzz_axis": "at 40° to its shortest bond (to Au)", "contact_hyperfine_field_T": null}}}, "ground_state": {"method": "r²SCAN", "program": "dft", "energy_above_hull_meV_per_atom": 0, "magnetic_order": "antiferromagnetic"}, "notes_on_the_results": {"notes": ["The parameters are for atoms at rest. Velocities are for the γ ray of 77.3 keV. The splitting has the sign of eQVzz, for the ground level's tabulated quadrupole moment Q of +547 mb (Stone, IAEA, INDC(NDS)-0833, 2021). A site's number counts its element's sites in the structure's order.", "At Au1 the isomer shift comes out as +2.81 mm/s.", "At Au1 the calculation gives a contact hyperfine field of size 16.6 T.", "At Au2 the isomer shift comes out as +0.64 mm/s.", "At Au2 the calculation gives a contact hyperfine field of zero.", "At Au3 the isomer shift comes out as +0.60 mm/s.", "At Au3 the calculation gives a contact hyperfine field of zero.", "By Löwdin's projections in the DFT code, Au1's d orbitals hold 9.63 electrons, and dxy + dx²−y² − (dxz + dyz)/2 − dz² is −0.03, with z along the axis of Vzz; Au2's d orbitals hold 9.74 electrons, and dxy + dx²−y² − (dxz + dyz)/2 − dz² is +0.02, with z along the axis of Vzz; Au3's d orbitals hold 9.75 electrons, and dxy + dx²−y² − (dxz + dyz)/2 − dz² is 0.00, with z along the axis of Vzz. These counts move charge from anions to cations, so they compare only between sites with like neighbours, and to about 0.03 electron. A positive imbalance makes Vzz more positive, but uneven p orbitals, which aren't counted, often outweigh it.", "The isomer shift is against a source in Pt, from the density at the nucleus by a straight line that is fitted to the measured shifts of 12 sites. It misses those by nearly a fifth of their range, so the shift isn't given as a value."]}, "run_times": {"this_property": ["r²SCAN single point with electric field gradients, 3 runs (24 atoms, 576 k-points, spin-polarised): 5.7 to 9.3 min each on 16 vCPUs (Intel Xeon), summing to 23 min.", "r²SCAN search for the lowest filling of the orbitals with electric field gradients (24 atoms, 576 k-points, spin-polarised): 18 min on 16 vCPUs (Intel Xeon).", "r²SCAN single point with electric field gradients on a coarser k-mesh as a check (24 atoms, 240 k-points, spin-polarised): 3.5 min on 16 vCPUs (Intel Xeon).", "r²SCAN single point (24 atoms, 270 k-points, spin-polarised): 2.4 min on 16 vCPUs (AMD EPYC).", "Together these used 13 vCPU-hours."]}}